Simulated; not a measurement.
{"material": "amorphous SiO₂/largely crystalline HfO₂ with an oxide layer of Gd", "family": "dipole layers between amorphous silica and largely crystalline hafnia", "design": {"dopant": "Gd", "codopant": null, "share": 50}, "added_cations_1e14_per_cm2": {"Gd": 7.26}, "method": "Learned potentials made this structure. NEP89 quenched the two films, and PET-MAD relaxed them, and then, with every mass set to 25 u, melted the middle of the stack at 5000 K, held it at 3200 K for 4.5 ps, cooled it to 1400 K in 9 ps and then to 100 K, and relaxed it. r²SCAN in VASP at 420 eV (PAW, Γ point, dipole correction) then relaxed it for up to 12 steps, towards 0.12 eV/Å. Atoms tagged 0 stayed where the potentials put them, and those tagged 2 moved as one body. A threshold shift is the vacuum step of a blank, which is the same stack with a layer of HfO₂, less this stack's. The learned potential is poor for open 4f shells, so it melted Y in place of Gd, and only the DFT relaxation tells the two apart. There Gd is trivalent, with its 4f electrons held in the core, so their levels are left out of the gap. Our DFT code has no PAW file of Eu, Gd or Yb with 4f in the core, so VASP calculated these cells. The undoped ones are our DFT code's.", "check_against_measurements": "This method missed its check: for six elements, differences between mean shifts were 0.32 V off, where 0.25 was allowed and predicting no change gives 0.44. That supports a large change's direction, and not its size. The other quantities are unchecked. Measured with Gd alone, in other stacks: about −0.35 V from a cap of unknown dose, though +0.11 V without the gate's silicon overlayer (Caraveo-Frescas et al., Applied Physics Letters, 2012).", "limits": "There is no silicon channel, gate metal or fixed charge, and the layer was put at the interface by hand. The potentials have no explicit long-range electrostatics. PET-MAD's energies favour large dipoles more than r²SCAN's do, so it probably exaggerates differences between layers. The slab's free faces can set its gap. The melt's height is fixed by an assumed volume for each oxide, which the added thickness mostly repeats.", "note": "This is one small glass. Its step scatters from glass to glass by 0.6 to 1.2 V, depending on the layer, so only the mean of many is a prediction. A state's shares are of its weight inside VASP's PAW spheres, and another division would give other shares.", "zero_of_the_shifts": "The blank only adds HfO₂ to HfO₂, which should shift nothing, yet its vacuum step lies 0.26 ± 0.05 V from that of the stack with no layer, for an unknown cause. So the zero of these shifts is unsure by about that much, and those from the blank were mostly more negative than the measured ones.", "threshold_shift_of_all_cells_V": {"mean": -0.396, "standard_error": 0.07, "cells": 127, "mean_from_the_stack_with_no_layer": -0.132}, "r2SCAN": {"vacuum_step_hafnia_less_silica_eV": -1.26, "slab_gap_eV": 4.263, "highest_filled_state_shares": {"Si": 0.0, "O": 0.9, "Hf": 0.04, "Gd": 0.06}, "lowest_empty_state_shares": {"Si": 0.0, "O": 0.14, "Hf": 0.86, "Gd": 0.0}, "threshold_shift_V": -0.136, "largest_force_left_eV_per_angstrom": 0.088, "dopants": {"Gd": {"effective_coordination_number": 5.24, "oxygen_bond_angstrom": 2.278, "share_of_its_oxygens_on_Si": 0.33, "share_of_its_oxygens_on_Hf": 0.67}}, "Si_O_Si_bridges": 44, "oxygens_on_one_Si": 8, "O_O_bonds": 0}, "structure_from_the_learned_potentials": {"cell_angstrom": [10.5, 10.5, 29.0], "elements": "Si O O Si O O O O O O O O O O Si O O O O Si O Si O Si O O O Si O O Si O Si Si O O O O O Si O O Si Si Si Si Si O O O O O O Si Si O O O Si Si Si Si O O O O O O Si Si O O O O Hf O O Hf Hf O O Hf O O O O O Hf Hf O O Hf Hf O O Hf O O O O O Hf O O O Hf Hf Hf O O Hf O O O Hf O O O O O O O O Hf O Hf Hf Hf Hf O O O O O O O O Hf Hf Hf Hf O O O O O O Gd Gd Gd O O Gd Gd Gd O O O Gd O O Gd O O", "tags": "10011111001101001000000010101101100110010001010000011001001111001111100122122122222111111222112121112121222112121222112211221121211122121222111111111111111111111111", "positions_angstrom": [[5.907, 5.732, 9.612], [6.033, 1.217, 6.144], [3.886, 8.082, 8.46], [3.524, 5.103, 11.647], [3.277, 0.961, 12.34], [0.273, 7.194, 11.724], [9.978, 0.518, 9.768], [7.018, 4.696, 10.074], [4.447, 2.524, 7.87], [1.002, 2.716, 5.107], [0.926, 1.903, 11.587], [7.447, 2.248, 11.031], [8.086, 0.843, 7.829], [1.464, 7.733, 9.566], [3.244, 1.565, 8.4], [6.092, 9.52, 7.676], [2.138, 5.621, 11.032], [9.304, 9.105, 7.878], [6.905, 5.936, 5.872], [1.547, 9.244, 5.71], [5.449, 5.414, 8.123], [9.769, 4.477, 8.339], [0.288, 3.91, 7.239], [2.596, 6.413, 5.834], [2.264, 6.18, 15.214], [10.462, 9.365, 5.431], [7.891, 9.523, 10.015], [6.982, 0.121, 6.846], [4.112, 5.694, 13.025], [4.629, 5.501, 10.54], [2.14, 1.703, 5.722], [8.784, 4.318, 11.917], [6.682, 8.587, 10.53], [4.805, 9.402, 8.647], [7.857, 9.764, 5.778], [9.082, 3.381, 9.301], [2.638, 8.367, 12.778], [8.753, 5.523, 7.649], [1.642, 5.239, 5.236], [2.565, 2.083, 11.485], [5.622, 3.816, 5.971], [9.032, 7.354, 5.815], [8.516, 5.862, 6.085], [8.221, 4.136, 13.45], [4.952, 2.414, 6.32], [10.422, 0.634, 11.353], [9.152, 8.893, 6.243], [4.192, 6.049, 5.814], [2.104, 0.169, 5.17], [2.278, 7.878, 5.128], [9.487, 4.816, 5.224], [2.866, 1.959, 9.885], [0.676, 9.781, 11.771], [5.515, 5.344, 6.487], [2.284, 7.912, 8.211], [5.291, 9.482, 10.199], [2.138, 6.531, 7.388], [2.01, 1.713, 7.358], [8.829, 10.285, 8.904], [1.03, 8.414, 12.536], [0.911, 6.442, 10.412], [8.105, 3.65, 10.583], [3.814, 0.082, 8.238], [1.738, 9.137, 7.314], [0.039, 5.471, 9.459], [9.118, 0.712, 12.305], [6.548, 7.23, 9.657], [3.196, 3.525, 11.966], [7.66, 1.445, 12.464], [0.465, 4.179, 5.649], [3.65, 2.209, 5.372], [6.432, 0.51, 12.77], [7.274, 10.066, 23.827], [2.026, 3.055, 23.844], [6.867, 8.304, 19.702], [2.026, 10.06, 23.832], [4.47, 6.552, 23.893], [2.085, 8.316, 19.748], [5.898, 3.055, 22.353], [9.714, 3.059, 23.89], [7.274, 3.062, 23.82], [0.653, 10.06, 22.36], [9.715, 6.562, 23.884], [8.972, 1.586, 19.082], [7.596, 7.444, 15.123], [8.207, 9.707, 19.105], [3.339, 1.598, 17.659], [7.107, 1.112, 19.647], [7.196, 4.982, 19.739], [2.026, 6.562, 23.843], [4.47, 3.05, 23.888], [0.656, 3.061, 22.369], [2.434, 4.794, 19.643], [1.003, 3.084, 20.193], [10.039, 4.81, 22.075], [2.727, 8.163, 14.956], [2.062, 8.308, 21.881], [10.307, 2.914, 16.611], [5.981, 10.051, 20.312], [2.608, 10.086, 15.717], [7.31, 8.309, 21.876], [10.089, 6.398, 18.667], [10.037, 8.311, 22.069], [0.884, 6.483, 20.271], [2.065, 4.812, 21.888], [8.568, 8.31, 23.458], [3.318, 1.302, 23.466], [10.251, 3.038, 18.537], [3.245, 9.937, 19.295], [7.312, 4.818, 21.871], [2.428, 1.335, 19.69], [4.469, 10.052, 23.891], [6.299, 5.016, 17.975], [9.715, 10.06, 23.883], [8.565, 1.31, 23.454], [7.309, 1.311, 21.869], [2.091, 3.252, 15.16], [5.953, 6.514, 20.279], [10.038, 1.313, 22.07], [4.782, 1.303, 22.069], [0.849, 10.089, 20.268], [3.621, 4.722, 17.902], [4.788, 4.806, 22.078], [3.318, 8.302, 23.466], [3.54, 3.033, 19.828], [4.573, 6.565, 17.668], [8.566, 4.81, 23.458], [10.054, 10.218, 18.562], [5.9, 10.056, 22.358], [6.382, 3.071, 20.035], [8.973, 4.531, 18.939], [9.628, 6.441, 16.703], [2.062, 1.315, 21.881], [4.786, 8.304, 22.075], [8.336, 6.884, 19.454], [7.275, 6.561, 23.837], [0.963, 4.859, 18.182], [0.656, 6.561, 22.366], [5.904, 6.556, 22.363], [3.321, 4.803, 23.471], [4.859, 2.99, 17.915], [5.197, 6.115, 15.797], [0.948, 1.26, 18.314], [0.558, 8.374, 14.121], [5.941, 1.185, 18.067], [0.472, 8.286, 18.444], [6.464, 8.284, 12.075], [4.633, 9.893, 12.564], [3.864, 4.463, 14.881], [7.476, 5.467, 16.003], [3.301, 6.711, 19.483], [7.888, 2.558, 13.637], [5.917, 7.014, 13.757], [4.286, 10.021, 17.301], [1.495, 1.41, 16.107], [9.238, 4.685, 14.579], [5.768, 8.219, 18.056], [4.607, 8.656, 14.437], [9.453, 8.348, 15.56], [3.323, 7.978, 17.022], [5.182, 3.216, 16.057], [0.625, 4.782, 15.699], [6.87, 4.969, 13.834], [9.996, 10.182, 16.604]]}, "structure_after_r2SCAN": {"cell_angstrom": [10.5, 10.5, 29.0], "elements": "Si O O Si O O O O O O O O O O Si O O O O Si O Si O Si O O O Si O O Si O Si Si O O O O O Si O O Si Si Si Si Si O O O O O O Si Si O O O Si Si Si Si O O O O O O Si Si O O O O Hf O O Hf Hf O O Hf O O O O O Hf Hf O O Hf Hf O O Hf O O O O O Hf O O O Hf Hf Hf O O Hf O O O Hf O O O O O O O O Hf O Hf Hf Hf Hf O O O O O O O O Hf Hf Hf Hf O O O O O O Gd Gd Gd O O Gd Gd Gd O O O Gd O O Gd O O", "tags": "10011111001101001000000010101101100110010001010000011001001111001111100122122122222111111222112121112121222112121222112211221121211122121222111111111111111111111111", "positions_angstrom": [[5.908, 5.658, 9.618], [6.033, 1.217, 6.144], [3.886, 8.082, 8.46], [3.509, 5.045, 11.63], [3.259, 0.895, 12.336], [0.26, 7.13, 11.704], [9.996, 0.445, 9.774], [6.968, 4.553, 10.036], [4.447, 2.524, 7.87], [1.002, 2.716, 5.107], [0.902, 1.83, 11.589], [7.481, 2.108, 10.967], [8.086, 0.843, 7.829], [1.469, 7.709, 9.569], [3.244, 1.565, 8.4], [6.092, 9.52, 7.676], [2.132, 5.56, 11.0], [9.304, 9.105, 7.878], [6.905, 5.936, 5.872], [1.547, 9.244, 5.71], [5.449, 5.414, 8.123], [9.769, 4.477, 8.339], [0.288, 3.91, 7.239], [2.596, 6.413, 5.834], [2.305, 5.925, 15.15], [10.462, 9.365, 5.431], [7.874, 9.485, 9.994], [6.982, 0.121, 6.846], [4.111, 5.638, 12.995], [4.616, 5.414, 10.52], [2.14, 1.703, 5.722], [8.77, 4.216, 11.839], [6.69, 8.53, 10.535], [4.805, 9.402, 8.647], [7.857, 9.764, 5.778], [9.083, 3.334, 9.244], [2.669, 8.233, 12.738], [8.753, 5.523, 7.649], [1.642, 5.239, 5.236], [2.542, 2.023, 11.489], [5.622, 3.816, 5.971], [9.032, 7.354, 5.815], [8.516, 5.862, 6.085], [8.233, 4.001, 13.371], [4.952, 2.414, 6.32], [10.429, 0.533, 11.356], [9.152, 8.893, 6.243], [4.192, 6.049, 5.814], [2.104, 0.169, 5.17], [2.278, 7.878, 5.128], [9.487, 4.816, 5.224], [2.85, 1.94, 9.889], [0.709, 9.706, 11.816], [5.515, 5.344, 6.487], [2.284, 7.912, 8.211], [5.293, 9.419, 10.202], [2.138, 6.531, 7.388], [2.01, 1.713, 7.358], [8.817, 10.27, 8.904], [1.058, 8.308, 12.535], [0.915, 6.405, 10.394], [8.092, 3.535, 10.518], [3.814, 0.082, 8.238], [1.738, 9.137, 7.314], [0.027, 5.446, 9.459], [9.108, 0.552, 12.281], [6.573, 7.142, 9.708], [3.164, 3.469, 11.992], [7.666, 1.314, 12.414], [0.465, 4.179, 5.649], [3.65, 2.209, 5.372], [6.412, 0.427, 12.748], [7.253, 9.765, 23.707], [2.005, 2.754, 23.724], [6.866, 8.01, 19.608], [2.006, 9.758, 23.712], [4.449, 6.251, 23.773], [2.041, 8.022, 19.616], [5.878, 2.754, 22.232], [9.693, 2.758, 23.77], [7.253, 2.761, 23.7], [0.633, 9.759, 22.24], [9.694, 6.261, 23.764], [8.957, 1.293, 18.99], [7.612, 7.195, 15.147], [8.186, 9.415, 19.005], [3.34, 1.326, 17.596], [7.096, 0.811, 19.547], [7.175, 4.694, 19.658], [2.005, 6.261, 23.722], [4.449, 2.749, 23.768], [0.635, 2.76, 22.249], [2.41, 4.491, 19.56], [0.98, 2.796, 20.102], [10.018, 4.508, 21.955], [2.755, 7.895, 14.921], [2.041, 8.006, 21.76], [10.268, 2.648, 16.529], [5.966, 9.752, 20.2], [2.592, 9.778, 15.689], [7.29, 8.008, 21.755], [10.056, 6.075, 18.606], [10.016, 8.01, 21.949], [0.858, 6.198, 20.173], [2.044, 4.511, 21.767], [8.548, 8.009, 23.337], [3.297, 1.001, 23.345], [10.227, 2.747, 18.448], [3.2, 9.643, 19.208], [7.291, 4.516, 21.751], [2.417, 1.051, 19.59], [4.448, 9.751, 23.771], [6.221, 4.726, 17.944], [9.694, 9.759, 23.763], [8.544, 1.009, 23.334], [7.288, 1.009, 21.749], [2.135, 2.976, 15.084], [5.933, 6.227, 20.18], [10.017, 1.012, 21.95], [4.762, 1.002, 21.949], [0.821, 9.779, 20.162], [3.589, 4.421, 17.835], [4.767, 4.505, 21.958], [3.297, 8.001, 23.346], [3.52, 2.742, 19.762], [4.54, 6.264, 17.632], [8.545, 4.508, 23.337], [10.032, 9.962, 18.5], [5.879, 9.755, 22.238], [6.362, 2.773, 19.934], [8.923, 4.225, 18.82], [9.621, 6.124, 16.666], [2.041, 1.014, 21.761], [4.765, 8.002, 21.955], [8.308, 6.568, 19.386], [7.255, 6.26, 23.716], [0.934, 4.554, 18.113], [0.636, 6.259, 22.246], [5.884, 6.255, 22.243], [3.3, 4.502, 23.351], [4.863, 2.721, 17.861], [5.192, 5.877, 15.764], [0.933, 0.996, 18.239], [0.622, 8.174, 14.119], [5.946, 0.92, 17.98], [0.396, 7.987, 18.341], [6.505, 8.237, 12.086], [4.601, 9.78, 12.595], [3.921, 4.184, 14.751], [7.439, 5.159, 15.988], [3.26, 6.41, 19.415], [7.944, 2.422, 13.569], [5.965, 6.871, 13.736], [4.322, 9.726, 17.22], [1.46, 1.119, 16.014], [9.253, 4.542, 14.485], [5.75, 7.902, 17.984], [4.628, 8.497, 14.484], [9.5, 8.073, 15.581], [3.278, 7.673, 16.992], [5.272, 2.995, 16.024], [0.65, 4.518, 15.626], [6.846, 4.766, 13.767], [9.99, 9.968, 16.556]]}, "run_times": ["melt and quench of 2 cells with the learned potential PET-MAD, 64 runs (164 atoms): 2,354 to 4,982 s each on 4 vCPUs (AMD EPYC, Intel Xeon).", "r²SCAN relaxation in VASP, 128 runs (164 atoms): 1,077 to 14,718 s each on 16 vCPUs (AMD EPYC, Intel Xeon).", "HSE06 single point in VASP, 4 runs (164 atoms): 1,086 to 1,858 s each on 16 vCPUs (AMD EPYC)."]}